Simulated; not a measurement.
{"formula": "Ac3ScP2N6", "space_group": "P-3m1", "property": "elastic stiffness", "method": {"name": "r²SCAN, from the stresses under strains of about 1% with the atoms relaxed, at 0 K", "program": "dft", "known_error": "In our tests of r²SCAN on semiconductors and insulators without moments, the bulk modulus was typically 6% from the measured one (167 crystals), and the shear modulus 4%, mostly too high (57)."}, "notes": ["The constants are the independent ones, in Voigt's notation, with x along a and y in the plane of a and b.", "The first three moduli are a polycrystal's, as Hill's means of Reuss's and Voigt's bounds, and they give the sound speeds and the Debye temperature. The hydrostatic bulk modulus is a single crystal's, in the limit of zero pressure. The minimum conductivity is Cahill's estimate of what vibrations alone would carry in the same solid fully disordered, at high temperature, and isn't the crystal's.", "An elastically stable crystal can still have unstable vibrations.", "The values leave out spin–orbit coupling.", "The remaining notes are on the crystal's structure and ground state.", "The gap in r²SCAN is typically 20 to 30% too narrow, by our tests."], "structure": {"cell": {"a": 5.697, "c": 6.718}, "sites": [["Sc", "1a", 0, 0, 0], ["Ac", "1b", 0, 0, 0.5], ["Ac", "2d", "1/3", "2/3", 0.1568], ["P", "2d", "1/3", "2/3", 0.699], ["N", "6i", 0.1776, 0.8224, 0.8015]], "relaxed_in": "r²SCAN", "starting_structure": "a calculated one from the Alexandria database"}, "values": {"bulk_modulus_GPa": 131, "shear_modulus_GPa": 75.9, "young_modulus_GPa": 191, "poisson_ratio": 0.26, "elastically_stable": true, "elastic_constants_GPa": {"C11": 272, "C12": 84.3, "C13": 65.9, "C33": 217, "C44": 60.9, "C14": 17.7}, "density_g_per_cm3": 7.67, "hydrostatic_bulk_modulus_GPa": 130, "bulk_modulus_bounds_GPa": [130, 132], "shear_modulus_bounds_GPa": [72.5, 79.4], "universal_anisotropy_index": 0.49, "bulk_over_shear_modulus": 1.73, "young_moduli_along_x_y_z_GPa": [227, 227, 192], "linear_compressibilities_along_x_y_z_per_TPa": [2.2, 2.2, 3.27], "longitudinal_sound_speed_km_per_s": 5.51, "transverse_sound_speed_km_per_s": 3.15, "mean_sound_speed_km_per_s": 3.5, "debye_temperature_K": 415, "minimum_lattice_thermal_conductivity_W_per_m_K": 1.0}, "ground_state": {"method": "r²SCAN", "program": "dft", "energy_above_hull_meV_per_atom": 0, "magnetic_order": "none"}, "run_times": {"this_property": ["r²SCAN relaxation in a fixed cell for the elastic constants, 4 runs (12 atoms, 5×5×5 k-mesh): from 33 s to 40 s (both of those: 6 steps) on 16 vCPUs (Intel Xeon), summing to 2.4 min.", "r²SCAN relaxation in a fixed cell for the elastic constants (12 atoms, 5×5×5 k-mesh, 3 steps): 33 s on 4 vCPUs (Intel Xeon).", "Together these used 41 vCPU-minutes."]}}